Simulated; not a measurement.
{"formula": "Rb2CeNb2O7", "space_group": "Cmcm", "property": "magnetic ground state among collinear orders", "method": {"name": "r²SCAN+U (U = 1 eV on Ce)", "program": "dft", "known_error": "On oxides and halides of Ce and uranium we have tested it on only two measured magnets, which are too few to give its error."}, "notes": ["The moments are spins alone, and a site's is that within a sphere whose radius is about 0.4 of its atom's shortest bond."], "caution": "Some of these results are doubtful; see the notes after them.", "values": {"magnetic_order": "antiferromagnetic", "kind_of_order_is_decided_in_this_method": false, "net_moment_μB_per_formula_unit": 0.0, "site_moments_μB": {"Ce": [0.99, -0.99]}, "list_of_orders": [{"order": "spins opposed in none of the Ce–Ce pairs at 3.94 Å, none at 4.11 Å, none at 5.67 Å, none at 5.70 Å and all at 11.56 Å", "energy_meV_per_magnetic_atom": -0.2}, {"order": "parallel spins", "energy_meV_per_magnetic_atom": 0}, {"order": "spins opposed in half of the Ce–Ce pairs at 3.94 Å, half at 4.11 Å, all at 5.67 Å, all at 5.70 Å and half at 11.56 Å", "energy_meV_per_magnetic_atom": 2.6}, {"order": "the ground state's order (spins opposed in all of the Ce–Ce pairs at 3.94 Å, all at 4.11 Å, none at 5.67 Å, none at 5.70 Å and all at 11.56 Å)", "energy_meV_per_magnetic_atom": 5.9}]}, "structure": {"cell": {"a": 22.418, "b": 5.701, "c": 5.672}, "sites": [["Rb", "8g", 0.1921, 0.2331, 0.25], ["Ce", "4c", 0, 0.2395, 0.25], ["Nb", "8g", 0.093, 0.7485, 0.25], ["O", "4c", 0, 0.8053, 0.25], ["O", "8e", 0.088, 0, 0], ["O", "8e", 0.4281, 0, 0], ["O", "8g", 0.175, 0.7219, 0.25]], "relaxed_in": "r²SCAN+U (U = 1 eV on Ce)", "starting_structure": "a guess, made by putting other elements into another crystal's structure, and relaxing or resizing it with learned potentials"}, "ground_state": {"method": "r²SCAN+U", "program": "dft", "energy_above_hull_meV_per_atom": 0}, "notes_on_the_results": {"notes": ["By their coarse meshes of k-points, the list's energies can be several meV off.", "The magnetic order is undecided, since the lowest states are too close to rank with confidence. One of them has a net moment of 1.1 μB per formula unit, and the values are for another. Spins are opposed in all of the Ce–Ce pairs at 3.94 Å and in all at 4.11 Å. The spins form alternating (001) layers, 2.8 Å apart. The pairs that O bridges at over 140° are Ce–O–Ce at 5.67 Å (170°) and 5.70 Å (180°), all parallel.", "This is the lowest state found from 14 collinear starts. The list's distances and energies, per Ce, are from rougher runs with fewer k-points, on the structure relaxed from parallel spins. With the two compared states relaxed and with the full k-points, this state lies 0.4 meV per Ce below parallel spins. The order that is lowest in the list ends 0.4 meV per Ce above this one. The list leaves out further states, from +6.1 up.", "The electrons with a U may settle in several states, and this is the lowest that a search found in this cell. The orbitals with a U have less symmetry than the starting structure, and the atoms were free to follow. The moment on Ce is the spin alone, without the orbital moment, which opposes the spin and is usually larger. A run that starts from free atoms' orbitals, with high parallel spins, ends instead in another metallic state. That lies 3 meV per atom above the lowest state that a search of the orbitals finds, with both on a starting guess that a learned potential had relaxed and DFT hadn't.", "The ground state's Fermi level lies about 1.2 eV above a gap of about 0.3 eV, with 2 electrons between them for every 24 atoms.", "The crystal comes out as a metal with its U, which suits insulators: a U favours moments, and an order of charges or orbitals that would open a gap can be missed."]}}